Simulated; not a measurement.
{"formula": "Bi2Mo2O9", "space_group": "P2_1/c", "property": "the optical frequencies, with the atoms that move in each", "method": {"name": "lattice dynamics at Γ, starting from the crystal as relaxed in r²SCAN+D3", "program": "our DFT code", "run_in": "r²SCAN+D3", "as_run": ["Our DFT code calculated the vibrations at Γ by perturbation theory in r²SCAN+D3, for the relaxed crystal."], "in_general": "The harmonic frequencies at the zone centre of the primitive cell are calculated in the ground state's own method and magnetic order, for a metal or an insulator. They leave out the longitudinal shift, anharmonicity and the rest of the zone, so they can't show that a crystal is stable. Against 15 or more crystals' measurements, r²SCAN's and HSE06's highest frequency was typically 2 or 3% off, more if soft. Our DFT code gives the force constants, or VASP the forces on displaced atoms, from which our own scripts take them. The scripts impose the crystal's symmetry and the acoustic sum rule, and find the modes."}, "notes": ["Our DFT code calculated the vibrations at Γ by perturbation theory in r²SCAN+D3, for the relaxed crystal."], "caution": "Some of these results are doubtful; see the notes after them.", "structure": {"cell": {"a": 11.813, "b": 10.776, "c": 16.744, "beta": 134.66}, "sites": [["Bi", "4e", 0.004, 0.123, 0.2446], ["Bi", "4e", 0.3388, 0.6234, 0.2528], ["Bi", "4e", 0.3458, 0.6224, 0.6026], ["Bi", "4e", 0.3557, 0.1202, 0.5997], ["Mo", "4e", 0.0032, 0.6261, 0.9202], ["Mo", "4e", 0.0055, 0.6275, 0.5875], ["Mo", "4e", 0.3287, 0.6224, 0.9174], ["Mo", "4e", 0.3371, 0.1325, 0.9196], ["O", "4e", 0.0852, 0.2426, 0.6823], ["O", "4e", 0.085, 0.5073, 0.9005], ["O", "4e", 0.0954, 0.0074, 0.9077], ["O", "4e", 0.0981, 0.7423, 0.695], ["O", "4e", 0.1388, 0.2058, 0.0387], ["O", "4e", 0.1496, 0.0532, 0.5991], ["O", "4e", 0.1561, 0.5621, 0.6007], ["O", "4e", 0.1671, 0.6897, 0.0571], ["O", "4e", 0.2078, 0.512, 0.8081], ["O", "4e", 0.216, 0.2532, 0.9001], ["O", "4e", 0.2173, 0.7425, 0.9091], ["O", "4e", 0.2224, 0.0128, 0.819], ["O", "4e", 0.4329, 0.5444, 0.0449], ["O", "4e", 0.4448, 0.0639, 0.0549], ["O", "4e", 0.4543, 0.6946, 0.9064], ["O", "4e", 0.4573, 0.1895, 0.9024], ["O", "4e", 0.4685, 0.7368, 0.7525], ["O", "4e", 0.4742, 0.006, 0.7484]], "relaxed_in": "r²SCAN+D3", "starting_structure": "a measured one from the Crystallography Open Database"}, "values": {"lowest_optical_vibration_at_Γ_in_cm⁻¹": 39, "highest_vibration_at_Γ_without_the_longitudinal_shift_in_cm⁻¹": 922}, "notes_on_the_results": {"notes": ["Optical vibrations at Γ in cm⁻¹, each with the element that has the largest share of its kinetic energy: 39 (77% Bi), 40 (88% Bi), 42 (75% Bi), 44 (72% Bi), 44 (65% Bi), 46 (91% Bi), 46 (81% Bi), 47 (86% Bi), 48 (74% Bi), 49 (83% Bi), 51 (85% Bi), 54 (69% Bi), 55 (70% Bi), 56 (78% Bi), 57 (47% Mo), 58 (76% Bi), 60 (46% Bi), 61 (51% Mo), 64 (78% Bi), 64 (84% Bi), 65 (52% Bi), 66 (65% Bi), 67 (52% Bi), 68 (41% Bi), 69 (63% Bi), 69 (60% Bi), 70 (81% Bi), 72 (54% Bi), 72 (49% Bi), 73 (49% Bi), 75 (61% Bi), 75 (67% Bi), 76 (43% Mo), 78 (60% Bi), 78 (60% Bi), 78 (58% Bi), 78 (68% Bi), 79 (46% Bi), 81 (41% Bi), 83 (77% Bi), 84 (36% Bi), 85 (49% Bi), 85 (47% Bi), 86 (60% Bi), 86 (47% Mo), 87 (38% Bi), 89 (40% Mo), 90 (36% Mo), 90 (47% Mo), 90 (44% Bi), 92 (42% Bi), 94 (51% Mo), 95 (38% Mo), 95 (48% Bi), 97 (43% Bi), 99 (34% O), 101 (46% Mo), 102 (47% Bi), 103 (45% Bi), 105 (36% Bi), 105 (64% O), 105 (37% Mo), 106 (40% Bi), 108 (38% Mo), 108 (42% O), 110 (42% Mo), 111 (46% Mo), 112 (44% Mo), 115 (51% Mo), 116 (43% O), 116 (47% Bi), 116 (42% Mo), 119 (36% Mo), 121 (43% Mo), 121 (54% Bi), 122 (47% Mo), 124 (42% O), 124 (38% O), 126 (43% O), 126 (48% Mo), 127 (61% Bi), 130 (49% O), 130 (40% O), 133 (49% Bi), 133 (46% Mo), 134 (49% Mo), 137 (44% Mo), 138 (47% O), 139 (37% Mo), 141 (45% O), 142 (48% Mo), 143 (58% O), 145 (44% O), 148 (46% Bi), 151 (57% O), 151 (63% O), 153 (77% O), 156 (54% O), 163 (86% O), 164 (90% O), 164 (80% O), 168 (81% O), 168 (68% O), 170 (77% O), 172 (87% O), 172 (79% O), 175 (73% O), 176 (82% O), 177 (74% O), 177 (81% O), 179 (76% O), 180 (91% O), 182 (82% O), 184 (84% O), 185 (84% O), 186 (73% O), 188 (90% O), 190 (93% O), 193 (86% O), 194 (77% O), 195 (75% O), 196 (93% O), 200 (88% O), 202 (84% O), 203 (83% O), 204 (86% O), 205 (83% O), 206 (93% O), 213 (89% O), 214 (93% O), 215 (92% O), 216 (82% O), 217 (88% O), 222 (89% O), 222 (89% O), 224 (91% O), 228 (83% O), 230 (85% O), 237 (91% O), 239 (87% O), 239 (91% O), 245 (84% O), 247 (85% O), 249 (91% O), 251 (87% O), 256 (91% O), 262 (91% O), 262 (87% O), 263 (90% O), 264 (90% O), 265 (93% O), 267 (88% O), 268 (92% O), 270 (89% O), 282 (84% O), 284 (97% O), 284 (92% O), 289 (94% O), 289 (96% O), 291 (96% O), 293 (84% O), 299 (94% O), 300 (90% O), 302 (98% O), 302 (90% O), 303 (88% O), 305 (98% O), 305 (97% O), 306 (93% O), 310 (88% O), 310 (94% O), 312 (86% O), 314 (96% O), 317 (93% O), 319 (95% O), 319 (95% O), 324 (95% O), 325 (99% O), 325 (93% O), 330 (94% O), 331 (97% O), 333 (92% O), 333 (95% O), 337 (96% O), 340 (94% O), 342 (97% O), 343 (96% O), 344 (97% O), 345 (98% O), 345 (97% O), 349 (98% O), 349 (95% O), 352 (95% O), 352 (97% O), 357 (97% O), 360 (97% O), 364 (95% O), 364 (92% O), 366 (93% O), 367 (95% O), 367 (93% O), 368 (95% O), 369 (96% O), 371 (96% O), 371 (95% O), 372 (94% O), 373 (96% O), 375 (94% O), 376 (94% O), 378 (93% O), 380 (94% O), 380 (94% O), 380 (96% O), 383 (96% O), 387 (96% O), 387 (94% O), 388 (95% O), 389 (93% O), 390 (87% O), 391 (92% O), 391 (92% O), 393 (97% O), 397 (91% O), 398 (99% O), 399 (89% O), 399 (88% O), 401 (92% O), 402 (94% O), 408 (91% O), 423 (99% O), 425 (98% O), 428 (98% O), 428 (98% O), 447 (98% O), 449 (97% O), 464 (92% O), 465 (92% O), 470 (93% O), 508 (94% O), 512 (95% O), 527 (95% O), 583 (98% O), 585 (98% O), 604 (97% O), 607 (97% O), 713 (78% O), 714 (77% O), 720 (77% O), 725 (76% O), 726 (78% O), 729 (76% O), 732 (78% O), 733 (79% O), 735 (79% O), 736 (79% O), 739 (78% O), 741 (78% O), 748 (78% O), 757 (79% O), 758 (77% O), 759 (79% O), 762 (76% O), 763 (79% O), 763 (76% O), 764 (78% O), 765 (78% O), 766 (77% O), 770 (80% O), 772 (78% O), 773 (78% O), 778 (78% O), 781 (81% O), 782 (79% O), 782 (80% O), 786 (78% O), 797 (79% O), 799 (80% O), 801 (79% O), 803 (79% O), 810 (79% O), 813 (80% O), 813 (81% O), 823 (80% O), 826 (82% O), 830 (81% O), 837 (83% O), 845 (84% O), 855 (84% O), 861 (84% O), 871 (90% O), 881 (93% O), 888 (90% O), 889 (93% O), 895 (98% O), 895 (99% O), 895 (98% O), 896 (94% O), 899 (98% O), 899 (98% O), 902 (97% O), 902 (95% O), 903 (97% O), 906 (94% O), 907 (95% O), 915 (93% O), 918 (90% O), 918 (92% O), 919 (90% O), 922 (85% O). In a polar crystal these are the transverse frequencies.", "Each element's frequency in cm⁻¹, if one of its atoms moved in every primitive cell, all in step, with the other atoms held, as a root mean square over sites and directions: Bi 115, Mo 395 and O 487. The root mean square of all the frequencies at Γ, with the three acoustic ones as zero, is 436 cm⁻¹."], "on_the_method": {"caveats": ["D3's coefficients change steeply with this crystal's size, which may have given it a false cell, energy, modulus or magnetic order."]}}, "run_times": {"this_calculation": ["Our DFT code, r²SCAN+D3 DFPT Γ-point phonons with their ground state (104 atoms, 12 k-points): 68 min on 16 vCPUs (AMD EPYC)."]}}